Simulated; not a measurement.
{"formula": "Cu2MnSbS4", "space_group": "I-42m", "property": "band gap", "method": {"name": "HSE06, without phonons or spin–orbit coupling", "program": "dft", "known_error": "In our tests HSE06 left no gap in two magnets that are measured to have one of about 1 eV or more."}, "notes": ["The calculation keeps the crystal's symmetry, so it could miss a gap that needs orbitals or charges to order, or atoms to pair.", "The remaining notes are on the crystal's structure and ground state.", "Without a U, r²SCAN can turn an insulating sulfide or selenide with moments into a metal, as r²SCAN did GaV₄S₈ in our tests, though most such metals had no gap in HSE06 either.", "r²SCAN can give a metal moments that are too large, or that the real one lacks, and can choose the wrong order."], "values": {"band_gap_eV": 0.0}, "structure": {"cell": {"a": 5.542, "c": 10.817}, "sites": [["Cu", "4d", 0, 0.5, 0.25], ["Mn", "2a", 0, 0, 0], ["Sb", "2b", 0, 0, 0.5], ["S", "8i", 0.2349, 0.2349, 0.1385]], "relaxed_in": "r²SCAN", "starting_structure": "a calculated one from the Alexandria database"}, "ground_state": {"method": "r²SCAN", "program": "dft", "energy_above_hull_meV_per_atom": 94, "band_gap_eV": 0.0, "band_gap_with_spin_orbit_eV": 0.0, "magnetic_order": "ferromagnetic"}, "notes_on_the_results": {"notes": ["The valence and conduction bands overlap, by at least 0.14 eV.", "It isn't counted as a half-metal in HSE06: the minority spin has a gap of 1.44 eV, but the Fermi level lies at or beyond its lower edge."]}, "run_times": {"this_property": ["HSE06 single point with band energies, 2 runs (8 atoms, 5×5×5 k-mesh, bands at 9 k-points, spin-polarised): 71 to 77 s each on 16 vCPUs (AMD EPYC).", "PBEsol+U single point, 2 runs (8 atoms, 16 k-points, spin-polarised): 7 to 8 s each on 4 vCPUs (AMD EPYC).", "PBEsol+U search for the lowest filling of the orbitals (8 atoms, 16 k-points, spin-polarised, light settings): 6 s on 4 vCPUs (AMD EPYC).", "Together these used 41 vCPU-minutes."]}}